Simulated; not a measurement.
{"material": "amorphous SiO₂/largely crystalline HfO₂ with an oxide layer of 75% Sc and 25% Sm", "family": "dipole layers between amorphous silica and largely crystalline hafnia", "design": {"dopant": "Sm", "codopant": "Sc", "share": 75}, "added_cations_1e14_per_cm2": {"Sc": 5.44, "Sm": 1.81}, "method": "Learned potentials made this structure. NEP89 quenched the two films, and PET-MAD relaxed them, and then, with every mass set to 25 u, melted the middle of the stack at 5000 K, held it at 3200 K for 4.5 ps, cooled it to 1400 K in 9 ps and then to 100 K, and relaxed it. r²SCAN in our DFT code at 500 eV (PAW, Γ point, dipole correction) then relaxed it for up to 12 steps, towards 0.12 eV/Å. Atoms tagged 0 stayed where the potentials put them, and those tagged 2 moved as one body. The undoped stacks' and crystalline oxides' values were calculated beforehand in our DFT code, with the same PAW files. A threshold shift is the vacuum step of a blank, which is the same stack with a layer of HfO₂, less this stack's. The learned potential is poor for open 4f shells, so it melted Y in place of Sm, and only the DFT relaxation tells the two apart. There Sm is trivalent, with its 4f electrons held in the core, so their levels are left out of the gap.", "check_against_measurements": "This method missed its check: for six elements, differences between mean shifts were 0.32 V off, where 0.25 was allowed and predicting no change gives 0.44. That supports a large change's direction, and not its size. The other quantities are unchecked. Measured with Sc alone, in other stacks: −0.05 V for a whole film of its oxide, with fixed charge taken out (Adachi et al., ECS Transactions 11(4), 157, 2007). No measured shift was compared for Sm.", "limits": "There is no silicon channel, gate metal or fixed charge, and the layer was put at the interface by hand. The potentials have no explicit long-range electrostatics. PET-MAD's energies favour large dipoles more than r²SCAN's do, so it probably exaggerates differences between layers. The slab's free faces can set its gap. The melt's height is fixed by an assumed volume for each oxide, which the added thickness mostly repeats.", "note": "This is one small glass. Its step scatters from glass to glass by 0.6 to 1.2 V, depending on the layer, so only the mean of many is a prediction. A state's shares are as our DFT code divides it among the atoms, and another division would give other shares.", "caution": "Some of these results are doubtful; see the notes after them.", "zero_of_the_shifts": "The blank only adds HfO₂ to HfO₂, which should shift nothing, yet its vacuum step lies 0.26 ± 0.05 V from that of the stack with no layer, for an unknown cause. So the zero of these shifts is unsure by about that much, and those from the blank were mostly more negative than the measured ones. This layer's mean shift is negative from the blank and positive from the stack with no layer, so the calculation doesn't show which way it moves a threshold.", "threshold_shift_of_all_cells_V": {"mean": -0.193, "standard_error": 0.064, "cells": 128, "mean_from_the_stack_with_no_layer": 0.072}, "r2SCAN": {"vacuum_step_hafnia_less_silica_eV": -1.425, "slab_gap_eV": 4.404, "highest_filled_state_shares": {"Si": 0.04, "O": 0.95, "Hf": 0.0, "Sc": 0.0, "Sm": 0.0}, "lowest_empty_state_shares": {"Si": 0.01, "O": 0.38, "Hf": 0.37, "Sc": 0.22, "Sm": 0.02}, "threshold_shift_V": -0.487, "largest_force_left_eV_per_angstrom": 0.426, "dopants": {"Sc": {"effective_coordination_number": 4.59, "oxygen_bond_angstrom": 2.047, "share_of_its_oxygens_on_Si": 0.42, "share_of_its_oxygens_on_Hf": 0.5}, "Sm": {"effective_coordination_number": 6.02, "oxygen_bond_angstrom": 2.351, "share_of_its_oxygens_on_Si": 0.5, "share_of_its_oxygens_on_Hf": 0.5}}, "Si_O_Si_bridges": 41, "oxygens_on_one_Si": 15, "O_O_bonds": 0}, "structure_from_the_learned_potentials": {"cell_angstrom": [10.5, 10.5, 29.0], "elements": "Si Si O O O O Si Si O Si Si Si O O Si O O O O O Si Si Si O Si Si O O Si Si O Si O O O O O Si Si O O O O O O O O O O O Si O Si O O O Si O O O Si O O O O O O O O Si Si O O O O O O O O Hf Hf O Hf Hf O O Hf O O Hf Hf O O O Hf O O O O O O O Hf O O Hf Hf Hf Hf O O Hf Hf O O O Hf Hf O O O O O O Hf O O Hf Hf O O O O Hf O O Hf O O O Hf O Hf O Sc Sc O O O O Sm Sc O O Sc O Sm O Sc O O Sc O O", "tags": "01010001011101111101010101100000111011110001101110110101101000011001101012222211222222211221121212121111111222211221222111212212121221111122111111111111111111111111", "positions_angstrom": [[0.085, 1.847, 6.368], [1.048, 8.135, 9.391], [5.733, 1.923, 9.03], [10.043, 3.544, 10.059], [9.48, 2.924, 5.737], [9.494, 8.159, 6.308], [8.336, 3.964, 6.364], [0.954, 8.059, 16.185], [6.788, 7.422, 6.078], [3.379, 4.54, 11.207], [6.772, 1.697, 10.252], [1.92, 9.816, 11.945], [6.843, 3.628, 5.789], [3.896, 6.094, 11.081], [4.91, 7.373, 11.245], [1.772, 4.592, 11.077], [6.2, 6.805, 12.042], [1.213, 9.619, 16.418], [8.656, 5.58, 6.259], [9.04, 10.141, 13.784], [0.212, 9.227, 6.659], [0.353, 3.911, 11.426], [4.4, 2.756, 8.635], [8.476, 2.298, 13.372], [8.275, 7.118, 6.74], [8.772, 7.308, 9.8], [1.399, 8.869, 10.763], [4.267, 8.167, 5.296], [3.259, 9.254, 6.047], [3.869, 7.798, 8.415], [1.657, 8.867, 5.935], [5.261, 3.991, 6.05], [4.754, 0.83, 13.217], [8.237, 5.924, 10.504], [2.166, 7.352, 15.374], [4.216, 2.88, 5.425], [2.443, 8.911, 13.194], [4.733, 10.495, 11.847], [8.53, 5.74, 12.057], [3.841, 3.502, 9.993], [1.594, 2.156, 5.819], [10.28, 0.24, 6.172], [2.362, 7.375, 8.843], [4.841, 7.965, 9.718], [0.762, 0.211, 12.524], [8.092, 7.309, 8.36], [8.274, 1.664, 9.605], [0.547, 2.729, 12.462], [6.712, 2.815, 11.439], [3.715, 9.208, 7.617], [7.217, 3.151, 12.963], [5.018, 8.886, 12.06], [5.203, 6.975, 5.976], [7.512, 4.788, 12.926], [8.313, 3.641, 7.944], [7.514, 8.405, 14.841], [8.963, 9.135, 15.032], [0.012, 2.103, 7.969], [8.362, 8.599, 10.632], [4.516, 6.73, 7.415], [3.172, 1.799, 6.096], [5.078, 5.465, 5.35], [3.427, 1.845, 7.707], [9.979, 5.016, 12.287], [10.376, 7.066, 9.654], [3.462, 0.288, 5.539], [4.916, 3.97, 7.662], [3.223, 0.115, 11.264], [6.148, 0.349, 11.019], [9.313, 2.744, 8.838], [3.231, 8.148, 14.398], [0.502, 9.185, 8.277], [2.708, 4.089, 17.774], [4.287, 4.216, 21.891], [1.811, 2.461, 23.648], [4.62, 5.966, 23.702], [9.87, 2.459, 23.703], [1.811, 5.964, 23.649], [3.92, 4.088, 12.691], [6.831, 7.684, 19.582], [3.177, 9.463, 22.175], [7.06, 9.465, 23.647], [5.765, 7.712, 23.277], [0.513, 4.208, 23.278], [4.287, 0.714, 21.892], [1.76, 7.714, 21.69], [0.512, 7.71, 23.277], [2.935, 9.465, 20.032], [5.69, 5.918, 15.69], [0.516, 0.709, 23.278], [8.428, 9.462, 22.175], [0.78, 4.813, 15.113], [2.936, 5.887, 19.974], [9.54, 0.71, 21.89], [9.386, 5.878, 18.277], [7.01, 7.71, 21.69], [5.673, 9.374, 19.883], [1.811, 9.461, 23.648], [5.749, 7.864, 17.74], [7.061, 5.965, 23.65], [8.049, 4.263, 18.07], [9.079, 9.797, 16.451], [6.671, 4.174, 19.572], [5.384, 3.974, 17.918], [2.687, 0.714, 17.909], [1.614, 0.522, 19.611], [9.07, 2.492, 17.941], [3.176, 5.965, 22.176], [5.762, 0.712, 23.278], [4.619, 9.462, 23.702], [7.058, 2.461, 23.647], [2.686, 0.399, 15.924], [4.166, 2.438, 18.18], [9.87, 5.96, 23.7], [1.76, 4.212, 21.692], [3.828, 9.36, 15.347], [8.426, 2.459, 22.176], [8.427, 5.96, 22.175], [4.617, 2.466, 23.704], [7.904, 0.812, 18.087], [10.406, 1.122, 18.746], [5.69, 5.994, 19.55], [9.537, 4.208, 21.892], [2.639, 2.446, 19.903], [3.177, 2.465, 22.175], [7.01, 0.712, 21.691], [8.093, 2.505, 20.023], [5.762, 4.214, 23.279], [10.28, 1.442, 13.744], [7.007, 4.214, 21.692], [3.077, 7.755, 18.054], [1.76, 0.715, 21.691], [9.538, 7.711, 21.888], [1.702, 7.626, 19.467], [3.85, 2.151, 15.996], [0.414, 6.004, 19.677], [1.68, 4.357, 19.537], [0.125, 3.946, 18.188], [4.288, 7.714, 21.889], [9.87, 9.46, 23.702], [6.605, 0.757, 19.63], [8.341, 7.733, 18.154], [9.296, 9.771, 18.403], [0.487, 7.283, 17.532], [4.37, 9.326, 18.398], [4.242, 2.519, 14.022], [6.02, 3.3, 14.058], [4.17, 7.022, 13.792], [1.518, 1.659, 14.904], [9.811, 2.402, 16.095], [7.448, 8.787, 12.491], [9.844, 5.936, 14.568], [5.203, 0.673, 18.083], [10.214, 7.984, 15.046], [1.094, 3.393, 16.269], [8.755, 7.024, 12.99], [4.379, 5.936, 17.704], [8.163, 9.536, 20.051], [7.081, 7.153, 16.326], [0.461, 9.267, 19.474], [8.773, 5.974, 16.214], [5.456, 5.557, 13.729], [8.203, 5.949, 20.021], [5.463, 2.46, 19.884]]}, "structure_after_r2SCAN": {"cell_angstrom": [10.5, 10.5, 29.0], "elements": "Si Si O O O O Si Si O Si Si Si O O Si O O O O O Si Si Si O Si Si O O Si Si O Si O O O O O Si Si O O O O O O O O O O O Si O Si O O O Si O O O Si O O O O O O O O Si Si O O O O O O O O Hf Hf O Hf Hf O O Hf O O Hf Hf O O O Hf O O O O O O O Hf O O Hf Hf Hf Hf O O Hf Hf O O O Hf Hf O O O O O O Hf O O Hf Hf O O O O Hf O O Hf O O O Hf O Hf O Sc Sc O O O O Sm Sc O O Sc O Sm O Sc O O Sc O O", "tags": "01010001011101111101010101100000111011110001101110110101101000011001101012222211222222211221121212121111111222211221222111212212121221111122111111111111111111111111", "positions_angstrom": [[0.085, 1.847, 6.368], [1.029, 8.084, 9.35], [5.733, 1.923, 9.03], [10.015, 3.539, 10.061], [9.48, 2.924, 5.737], [9.494, 8.159, 6.308], [8.336, 3.964, 6.364], [1.305, 7.752, 15.814], [6.788, 7.422, 6.078], [3.36, 4.483, 11.065], [6.817, 1.649, 10.167], [1.987, 9.837, 11.729], [6.843, 3.628, 5.789], [4.149, 5.834, 10.747], [4.865, 7.265, 11.308], [1.762, 4.665, 10.959], [6.31, 6.72, 11.91], [1.717, 9.271, 16.018], [8.656, 5.58, 6.259], [9.424, 9.986, 13.523], [0.212, 9.227, 6.659], [0.356, 3.992, 11.364], [4.4, 2.756, 8.635], [8.458, 2.066, 13.236], [8.275, 7.118, 6.74], [8.854, 7.211, 9.741], [1.316, 8.73, 10.788], [4.267, 8.167, 5.296], [3.259, 9.254, 6.047], [3.869, 7.798, 8.415], [1.657, 8.867, 5.935], [5.261, 3.991, 6.05], [4.624, 0.754, 13.002], [8.265, 5.847, 10.416], [2.471, 7.044, 14.911], [4.216, 2.88, 5.425], [2.498, 9.092, 13.122], [4.79, 10.394, 11.65], [8.441, 5.741, 11.99], [3.735, 3.315, 9.988], [1.594, 2.156, 5.819], [10.28, 0.24, 6.172], [2.362, 7.375, 8.843], [4.731, 7.985, 9.799], [0.965, 0.444, 12.15], [8.092, 7.309, 8.36], [8.312, 1.605, 9.537], [0.523, 2.907, 12.504], [6.737, 2.774, 11.324], [3.715, 9.208, 7.617], [7.252, 3.005, 12.854], [5.176, 8.869, 12.034], [5.203, 6.975, 5.976], [7.567, 4.636, 12.814], [8.313, 3.641, 7.944], [7.81, 8.528, 14.82], [9.363, 9.012, 14.794], [0.012, 2.103, 7.969], [8.609, 8.51, 10.618], [4.516, 6.73, 7.415], [3.172, 1.799, 6.096], [5.078, 5.465, 5.35], [3.427, 1.845, 7.707], [9.996, 5.14, 12.178], [10.43, 6.916, 9.492], [3.462, 0.288, 5.539], [4.916, 3.97, 7.662], [3.337, -0.1, 10.938], [6.242, 0.287, 10.92], [9.313, 2.744, 8.838], [3.412, 8.01, 13.962], [0.502, 9.185, 8.277], [2.883, 3.752, 17.387], [4.436, 3.873, 21.456], [1.959, 2.117, 23.213], [4.768, 5.622, 23.267], [10.018, 2.115, 23.268], [1.96, 5.62, 23.214], [3.825, 4.068, 12.585], [7.009, 7.351, 19.147], [3.326, 9.119, 21.74], [7.208, 9.121, 23.212], [5.913, 7.368, 22.842], [0.662, 3.865, 22.843], [4.436, 0.37, 21.456], [1.908, 7.37, 21.255], [0.661, 7.366, 22.842], [3.116, 9.149, 19.584], [5.685, 5.906, 15.144], [0.664, 0.366, 22.843], [8.576, 9.118, 21.74], [0.992, 4.648, 14.981], [3.098, 5.561, 19.549], [9.688, 0.367, 21.455], [9.56, 5.535, 17.835], [7.158, 7.366, 21.255], [5.832, 9.023, 19.465], [1.959, 9.118, 23.213], [5.954, 7.552, 17.328], [7.21, 5.621, 23.215], [8.256, 3.906, 17.621], [9.752, 9.718, 16.143], [6.856, 3.838, 19.12], [5.6, 3.632, 17.478], [2.834, 0.507, 17.43], [1.824, 0.218, 19.154], [9.246, 2.118, 17.534], [3.325, 5.622, 21.74], [5.911, 0.368, 22.843], [4.768, 9.119, 23.267], [7.206, 2.118, 23.212], [3.046, 0.123, 15.422], [4.355, 2.109, 17.794], [10.019, 5.616, 23.265], [1.908, 3.869, 21.257], [4.241, 9.001, 14.966], [8.575, 2.116, 21.741], [8.576, 5.617, 21.74], [4.766, 2.122, 23.268], [8.069, 0.434, 17.646], [10.566, 0.814, 18.42], [5.886, 5.664, 19.111], [9.686, 3.864, 21.456], [2.829, 2.118, 19.512], [3.326, 2.121, 21.74], [7.158, 0.368, 21.256], [8.276, 2.159, 19.569], [5.911, 3.87, 22.844], [10.401, 1.389, 13.584], [7.156, 3.87, 21.257], [3.235, 7.453, 17.626], [1.908, 0.371, 21.255], [9.687, 7.368, 21.453], [1.875, 7.296, 19.047], [4.154, 1.867, 15.693], [0.583, 5.678, 19.237], [1.842, 4.029, 19.141], [0.294, 3.58, 17.817], [4.437, 7.371, 21.454], [10.018, 9.116, 23.267], [6.768, 0.401, 19.2], [8.551, 7.466, 17.716], [9.497, 9.431, 18.06], [0.728, 6.969, 17.111], [4.553, 8.982, 17.96], [4.144, 2.442, 13.776], [5.976, 3.195, 13.834], [4.067, 6.937, 12.924], [1.871, 1.519, 14.545], [10.058, 2.081, 15.664], [7.525, 8.849, 12.41], [10.091, 5.746, 14.273], [5.361, 0.32, 17.677], [10.511, 7.765, 14.721], [1.346, 3.108, 15.976], [8.647, 6.94, 13.027], [4.524, 5.614, 17.237], [8.301, 9.196, 19.656], [7.263, 6.96, 15.873], [0.658, 8.949, 19.075], [8.88, 5.719, 15.821], [5.485, 5.337, 13.304], [8.388, 5.62, 19.56], [5.659, 2.124, 19.466]]}, "notes_on_the_results": {"known_limit": "Where our DFT code holds a lanthanide's 4f shell in the core, it uses pslibrary's PAW files with an added f projector. That projector was set by agreement with VASP, so a repeat in VASP isn't wholly independent. "}, "run_times": ["melt and quench of 2 cells with the learned potential PET-MAD, 64 runs (164 atoms): 2,531 to 5,647 s each on 4 vCPUs (AMD EPYC, Intel Xeon).", "r²SCAN relaxation in our DFT code, 128 runs (164 atoms): 131 to 772 s each on 16 vCPUs (AMD EPYC, Intel Xeon).", "HSE06 single point in our DFT code, 4 runs (164 atoms): 539 to 1,003 s each on 16 vCPUs (AMD EPYC, Intel Xeon)."]}